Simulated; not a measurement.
{"formula": "La3Co4Sn4", "space_group": "I-43m", "property": "Mössbauer parameters", "of": {"nucleus": "119Sn"}, "method": {"name": "r²SCAN", "program": "dft", "known_error": "In our tests its isomer shifts missed 27 measured ones by 0.12 mm/s on average, and its splittings were typically a quarter off, and too large for tin(II)."}, "notes": ["The parameters are for atoms at rest. Velocities are for the γ ray of 23.87 keV. The splitting has the sign of eQVzz, for the excited level's tabulated quadrupole moment Q of −132 mb (Stone, IAEA, INDC(NDS)-0833, 2021).", "The hyperfine field rests on the calculated magnetic order, leaves out its orbital and dipolar parts, and isn't given as a value. At Sb in Pd₂MnSb it was 15% too large (Phys. Rev. C 13, OSTI 7362589).", "The isomer shift is against CaSnO₃ or SnO₂, from the density at the nucleus by a straight line that is fitted to the measured shifts of 27 sites. How well it ranks similar crystals hasn't been tested.", "Spin–orbit coupling is left out, which can move the gradients at and beside Sn. In our tests it moved some heavy elements' by next to nothing, and Bi's in Bi₂Se₃ by over half.", "The gradients are those of the magnetic state, whose order, uneven filling of the orbitals or slight distortion can give a site a gradient or an asymmetry that the structure's symmetry forbids.", "The remaining notes are on the crystal's structure and ground state.", "r²SCAN puts the magnetic metals Cr, Fe and Co too low in energy beside many of their compounds, so one that has been made can seem unstable, most of all where that element is among its competing phases.", "r²SCAN can give a metal moments that are too large, or that the real one lacks, and can choose the wrong order."], "caution": "The crystal's structure or ground state is in some doubt; see the notes after the results.", "values": {"sites": {"Sn": {"isomer_shift_mm_per_s": 1.79, "quadrupole_splitting_mm_per_s": 0.93, "Vzz_1e21_V_per_m2": -11.3, "asymmetry": 0.06, "Vzz_axis": "along ⟨111⟩ (towards a neighbouring Co)", "contact_hyperfine_field_T": null}}}, "structure": {"cell": {"a": 7.881}, "sites": [["La", "6b", 0, 0.5, 0.5], ["Co", "8c", 0.1166, 0.1166, 0.1166], ["Sn", "8c", 0.3014, 0.3014, 0.3014]], "relaxed_in": "r²SCAN", "starting_structure": "a calculated one from the Alexandria database"}, "ground_state": {"method": "r²SCAN", "program": "dft", "energy_above_hull_meV_per_atom": 170, "magnetic_order": "antiferromagnetic", "kind_of_order_is_decided_in_this_method": false}, "notes_on_the_results": {"notes": ["At Sn the calculation gives a contact hyperfine field of size 5.6 T.", "By Löwdin's projections, Sn's valence shell holds 1.41 s and 3.09 p electrons, of which the p orbital along the axis of Vzz holds 1.11 electrons, and the two across it 0.99 each on average. These counts move charge from anions to cations, so they compare only between sites with like neighbours, and to about 0.03 electron. In our tests an imbalance of under 0.2 electron followed the gradient poorly. In a few test crystals an s electron was worth about +3.6 mm/s of shift, and a p electron −0.4.", "The remaining notes are on the crystal's structure and ground state.", "The magnetic order is undecided, since the lowest states are too close to rank with confidence.", "In its magnetic order, a distortion strains the crystal by up to 0.5% and shifts atoms by up to 0.05 Å, which is averaged out in the structure that is given."]}, "run_times": {"this_property": ["r²SCAN single point with electric field gradients, 2 runs (22 atoms, spin-polarised): 2.2 min (200 k-points) and 9.7 min (392 k-points) on 16 vCPUs.", "r²SCAN single point (22 atoms, 256 k-points, spin-polarised): 5.5 min on 16 vCPUs (Intel Xeon).", "Together these used 4.6 vCPU-hours."]}}